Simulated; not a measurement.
{"formula": "MnO2", "space_group": "I4/m", "property": "Bader charges", "method": {"name": "r²SCAN+U (U = 1.7 eV on Mn), with Bader's analysis of the density", "program": "our DFT code", "known_error": "In our tests on over 100 crystals, our DFT code's and VASP's mean charges of an element differed by 0.01 e in the median, and by about 0.3 e at most, in perchlorates, where our DFT code's match a calculation with all the electrons."}, "notes": ["Sites are numbered by element in the order of the structure's list, and are given only where an element's atoms differ by 0.05 e or more.", "A Bader charge is not an oxidation state: in a salt it's usually smaller, and in an alloy it also counts how the atoms share the space.", "Our own script averages the atoms' charges, and gives any maximum of the density on a bond between two like atoms of a non-metal or metalloid to those atoms.", "The remaining notes are on the crystal's structure and ground state.", "In our tests on oxides, the gap in r²SCAN with a U missed measured ones by 0.5 eV on average, and was about as often too wide as too narrow.", "r²SCAN+U can choose the wrong magnetic order, or give one to a crystal that really has none."], "caution": "The crystal's structure or ground state is in some doubt; see the notes after the results.", "values": {"mean_charges_e": {"Mn": 2.03, "O": -1.01}, "charges_of_unlike_sites_e": {"O1": -1.06, "O2": -0.97}, "mean_basin_volumes_Å3": {"Mn": 6.7, "O": 12.4}}, "structure": {"cell": {"a": 9.717, "c": 2.863}, "sites": [["Mn", "8h", 0.1513, 0.3323, 0], ["O", "8h", 0.0426, 0.6624, 0], ["O", "8h", 0.2966, 0.6555, 0]], "relaxed_in": "r²SCAN+U (U = 1.7 eV on Mn)", "starting_structure": "a calculated one from the Materials Project"}, "ground_state": {"method": "r²SCAN+U", "program": "our DFT code", "energy_above_hull_meV_per_atom": 8, "magnetic_order": "antiferromagnetic"}, "notes_on_the_results": {"notes": ["The basins leave out 7% of the cell, where the density is under 0.001 electrons per bohr³.", "The remaining notes are on the crystal's structure and ground state.", "The crystal lies 8 meV per atom above another structure of this formula, a measured one (COD 1514234) in space group P4_2/mnm."]}, "run_times": {"this_property": ["Our DFT code, r²SCAN+U single point with Bader charges (12 atoms, 324 k-points, spin-polarised): 22 s on 16 vCPUs (AMD EPYC)."]}}